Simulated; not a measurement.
{"formula": "Zr2S3", "space_group": "R-3", "property": "band gap", "method": {"name": "HSE06, without phonons or spin–orbit coupling", "program": "dft", "known_error": "In our tests HSE06 closed several narrow gaps, of up to 0.3 eV, and an optical one of 0.75 eV. A zero can also be false where the real crystal has a lower symmetry."}, "notes": ["The calculation keeps the crystal's symmetry, so it could miss a gap that needs orbitals or charges to order, or atoms to pair."], "values": {"band_gap_eV": 0.0}, "structure": {"cell": {"a": 6.273, "c": 18.573}, "sites": [["Zr", "3a", 0, 0, 0], ["Zr", "3b", 0, 0, 0.5], ["Zr", "6c", 0, 0, 0.1685], ["S", "18f", 0.0019, 0.3376, 0.2504]], "relaxed_in": "r²SCAN", "starting_structure": "a guess, made by putting other elements into another crystal's structure, and relaxing or resizing it with learned potentials"}, "ground_state": {"method": "r²SCAN", "program": "dft", "energy_above_hull_meV_per_atom": 46, "band_gap_eV": 0.0, "magnetic_order": "none"}, "notes_on_the_results": {"notes": ["The remaining notes are on the crystal's structure and ground state.", "The crystal lies 46 meV per atom above another structure of this formula, one built by analogy with a form of Zr₂Se₃, in space group C2/m."]}, "run_times": {"this_property": ["HSE06 single point with band energies (10 atoms, 81 k-points, bands at 4 k-points): 1.9 min on 16 vCPUs (AMD EPYC)."]}}